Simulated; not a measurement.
{"formula": "YPd2Au8", "space_group": "C2/m", "property": "Mössbauer parameters", "of": {"nucleus": "197Au"}, "method": {"name": "r²SCAN", "program": "dft", "known_error": "Those of linear gold(I) were 11 to 38% too small, and those of square-planar gold(III) up to 1.9 mm/s off, most of all where the measured one is near zero."}, "notes": ["Spin–orbit coupling is left out, which can move the gradients at and beside Au. In our tests it moved some heavy elements' by next to nothing, and Bi's in Bi₂Se₃ by over half.", "Where the asymmetry is near 1, the signs and Vzz's axis say little."], "structure": {"cell": {"a": 15.092, "b": 4.106, "c": 6.518, "beta": 104.46}, "sites": [["Y", "2a", 0, 0, 0], ["Pd", "4i", 0.2744, 0, 0.3667], ["Au", "4i", 0.0973, 0, 0.4559], ["Au", "4i", 0.1845, 0, 0.9137], ["Au", "4i", 0.3586, 0, 0.8076], ["Au", "4i", 0.45, 0, 0.2805]], "relaxed_in": "r²SCAN", "starting_structure": "a calculated one from the Alexandria database"}, "values": {"sites": {"Au1": {"isomer_shift_mm_per_s": null, "quadrupole_splitting_mm_per_s": 0.92, "Vzz_1e21_V_per_m2": 8.54, "asymmetry": 0.31, "Vzz_axis": "along its bonds to Au and Y"}, "Au2": {"isomer_shift_mm_per_s": null, "quadrupole_splitting_mm_per_s": 1.0, "Vzz_1e21_V_per_m2": 9.38, "asymmetry": 0.23, "Vzz_axis": "along its bonds to Au and Y"}, "Au3": {"isomer_shift_mm_per_s": null, "quadrupole_splitting_mm_per_s": 0.69, "Vzz_1e21_V_per_m2": 5.68, "asymmetry": 0.94, "Vzz_axis": "at 53° to its shortest bond (to Pd)"}, "Au4": {"isomer_shift_mm_per_s": null, "quadrupole_splitting_mm_per_s": -0.82, "Vzz_1e21_V_per_m2": -7.71, "asymmetry": 0.22, "Vzz_axis": "at 43° to its shortest bond (to Pd)"}}}, "ground_state": {"method": "r²SCAN", "program": "dft", "energy_above_hull_meV_per_atom": 29, "magnetic_order": "none"}, "notes_on_the_results": {"notes": ["The parameters are for atoms at rest. Velocities are for the γ ray of 77.3 keV. The splitting has the sign of eQVzz, for the ground level's tabulated quadrupole moment Q of +547 mb (Stone, IAEA, INDC(NDS)-0833, 2021). A site's number counts its element's sites in the structure's order.", "At Au1 the isomer shift comes out as +0.62 mm/s.", "At Au2 the isomer shift comes out as +0.49 mm/s.", "At Au3 the isomer shift comes out as +1.41 mm/s.", "At Au4 the isomer shift comes out as +1.63 mm/s.", "By Löwdin's projections in the DFT code, Au1's d orbitals hold 9.74 electrons, and dxy + dx²−y² − (dxz + dyz)/2 − dz² is +0.03, with z along the axis of Vzz; Au2's d orbitals hold 9.73 electrons, and dxy + dx²−y² − (dxz + dyz)/2 − dz² is +0.04, with z along the axis of Vzz; Au4's d orbitals hold 9.70 electrons, and dxy + dx²−y² − (dxz + dyz)/2 − dz² is −0.03, with z along the axis of Vzz. These counts move charge from anions to cations, so they compare only between sites with like neighbours, and to about 0.03 electron. A positive imbalance makes Vzz more positive, but uneven p orbitals, which aren't counted, often outweigh it.", "The isomer shift is against a source in Pt, from the density at the nucleus by a straight line that is fitted to the measured shifts of 12 sites. It misses those by nearly a fifth of their range, so the shift isn't given as a value."]}, "run_times": {"this_property": ["r²SCAN single point with electric field gradients (11 atoms, 1,080 k-points): 60 s on 16 vCPUs (Intel Xeon).", "r²SCAN single point with electric field gradients on a coarser k-mesh as a check (11 atoms, 450 k-points): 1.9 min on 4 vCPUs (Intel Xeon).", "r²SCAN single point (11 atoms, 450 k-points): 17 s on 16 vCPUs (AMD EPYC).", "Together these used 28 vCPU-minutes."]}}